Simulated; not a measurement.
{"subject": "Diffusion of one Ru adatom on Cu(100) under 3% of biaxial tension", "series": ["Adatoms on Cu(100) under 3% of biaxial tension, in which the adatom changes", "Ru adatoms on Cu(100), under strain, in which the biaxial strain changes"], "substrate": "The cell has Cu₈₀ and one adatom, in 10.37 × 10.37 Å at 90°, and is 22.6 Å high. It was cut from the fcc crystal (a = 3.561 Å in r²SCAN+rVV10), with close-packed rows along x, and its lowest 32 atoms are held. The clean slab was relaxed in each semilocal method, also from one random shake, which found nothing lower by over 0.02 eV. No other reconstruction was tried, whatever the real face does.", "method": {"r²SCAN+rVV10": "Plane-wave PAW in the DFT code, with a cutoff of 450 eV (the middle of a smooth one), 3 × 3 k-points centred on Γ, Gaussian smearing of 0.15 eV extrapolated to zero, and a dipole correction. Spin is collinear, with a free moment. Each site and saddle is converged to 0.03 eV/Å on DFT's own forces, and each saddle's DFT curvature along its path is negative or nearly zero, unless a doubt says otherwise. Forces had an SCF tolerance of 1e-6 eV an atom, which is looser than the default. Each energy had the default, and the program's search for lower electronic states.", "PBEsol": "Converged in the same way at its own lattice constant (+0.1%), with a cutoff of 420 eV. Its points began at r²SCAN+rVV10's, and it had no search of its own for other sites or paths.", "RPBE": "Converged in the same way at its own lattice constant (+3.2%), with a cutoff of 420 eV. Its points began at r²SCAN+rVV10's, and it had no search of its own for other sites or paths.", "search": "The learned potential PET-MAD-S v1.6.0 and then PET-OMat-S v1.0.0, corrected to this case's 16 r²SCAN+rVV10 points, proposed the structures. From 5 unlike places it found 1 site and traced 1 path between sites, and 2 exchanges with one surface atom, of which DFT followed the lowest if it came within about 0.6 eV of the hops. Every energy here is DFT's, but which sites a saddle joins, and the stability of each point in other directions, rest on that corrected potential.", "left_out": "The energies have no zero-point or thermal part, and no spin–orbit coupling. The cell is neutral, and the surface has no defects but those named."}, "known_errors": ["No measurement on a strained, capped, alloyed or partly covered metal was compared. Against 87 measured barriers on flat faces, mostly of metals, r²SCAN+rVV10's median error is 26% (0.08 eV), more often too high than too low, which misses our mark of 20%. Between cases that share an adatom or a substrate and differ by over 0.1 eV, it has the right order in 169 of 186 pairs, with a mean error of 47% of the mean difference. The measurements have errors too, and those of different laboratories sometimes differ severalfold. On the 67 that all three have, the median errors are 25% in r²SCAN+rVV10, 26% in PBEsol and 19% in RPBE.", "Against 26 measured adsorption energies of metal atoms, nearly all on metals, r²SCAN+rVV10's median error is 26% (0.53 eV; always guessing the measured median gives 15%), and it binds too strongly in 21. That misses our mark of 10%.", "A harder search from other starts, begun on another potential, was made for 24 random cases of this sort. It changed none of 31 barriers by over 0.03 eV, and 2 more had a value in only one of the searches. Rearranged structures are only met by chance, and it met one over 0.1 eV below the usual search's lowest in 1 of those cases. In one its lowest site was 1.6 eV (20%) higher.", "In 15 random cases on flat metals, two more layers with a finer k-mesh and more vacuum changed barriers by a mean of 0.01 eV (2% of their mean size) and at most 0.03 eV, and adsorption energies by a mean of 0.04 eV (1% or less of their mean size) and at most 0.14 eV. In 1 case the larger cell gave no barrier. In one more the two cells' lowest sites were unlike structures, 2.8 eV apart.", "In 11 random cases on flat metals, a wider cell changed barriers by a mean of 0.01 eV (3% of their mean size) and at most 0.07 eV, and adsorption energies by a mean of 0.04 eV (1% of their mean size) and at most 0.11 eV. In one more the two cells' lowest sites were unlike structures, 1.1 eV apart."], "meanings": "An adsorption energy is from the clean slab and the free atom, and is negative where the atom binds. A barrier for hopping is the highest saddle on the lowest route that was found from the adatom's lowest site to a copy of it, less that site's energy. A structure counts as rearranged, and not as a site, if an atom of the slab has left its place, or if the adatom lies over 2 Å below where it would touch the slab from above (by covalent radii). In an exchange the adatom takes a surface atom's place, and that atom becomes the adatom. Its barrier also counts from the lowest site.", "doubts": ["Some of these results are doubtful; see the notes after them."], "energies_eV": {"barrier for hopping, in the easiest direction": {"r²SCAN+rVV10": 0.809, "PBEsol": 1.0, "RPBE": 0.837}, "barrier for exchange with a surface atom": {"r²SCAN+rVV10": 0.481, "PBEsol": 0.409, "RPBE": 0.364}, "adsorption energy": {"r²SCAN+rVV10": -3.951, "PBEsol": -4.642, "RPBE": -3.283}, "adsorption energy in the rearranged structure": {"r²SCAN+rVV10": -4.603}}, "agreement_between_methods": ["The barrier for hopping spans 0.191 eV among these 3 methods, or 22% of their mean size.", "The adsorption energy spans 1.359 eV among these 3 methods, or 34% of their mean size.", "Of the easiest hop and exchange, exchange is lower in r²SCAN+rVV10, PBEsol and RPBE.", "They agree on the sign of each energy that more than one of them gives."], "rates_per_second": {"about": "At 25, 100, 250 and 400 °C, for crossing one copy of that saddle from the site that its barrier counts from, by transition-state theory with no tunnelling or recrossing. Every method takes r²SCAN+rVV10's prefactors, which treat the adatom alone, on a held slab, as a quantum harmonic oscillator. The prefactors haven't been checked against measurements, and an error of 0.1 eV in a barrier changes a rate 49-fold at 25 °C and 5.6-fold at 400 °C.", "hopping, in the easiest direction": {"prefactor": "3.8e12, 3.8e12, 3.8e12, 3.8e12 (from vibrations of 3.9, 3.9 and 4.5 THz at the site, and 3.8 and 4.7 THz across the saddle)", "r²SCAN+rVV10": "8.1e-2, 4.5e1, 6.1e4, 3.3e6", "PBEsol": "4.8e-5, 1.2e-1, 8.8e2, 1.2e5", "RPBE": "2.7e-2, 1.9e1, 3.3e4, 2.0e6", "fastest_over_slowest": "1.7e3, 3.8e2, 69, 27"}, "exchange with a surface atom": {"prefactor": "3.8e12, 3.8e12, 3.8e12, 3.8e12 (assumed to be that for hopping in the easiest direction, so these rates may be tenfold off or more)", "r²SCAN+rVV10": "2.8e4, 1.2e6, 8.8e7, 9.4e8", "PBEsol": "4.6e5, 1.1e7, 4.3e8, 3.3e9", "RPBE": "2.7e6, 4.6e7, 1.2e9, 7.1e9", "fastest_over_slowest": "95, 38, 13, 7.5"}}, "routes_in_r²SCAN+rVV10": {"barrier for hopping, in the easiest direction": "Routes of this height span the whole plane. On the corrected potential one of them has 1 move, of 2.6 Å, and advances by (2.6, 0.0) Å.", "barrier for exchange with a surface atom": "On the corrected potential the Cu atom that is pushed out ends 3.8 Å from where the adatom was."}, "sites_and_saddles_in_r²SCAN+rVV10": {"lowest site": {"place": "a fourfold hollow", "nearest_neighbours_A": "1 Cu at 2.43, 3 Cu at 2.44", "height_over_the_clean_slab's_outermost_atom_A": 1.5, "most_displaced_atom_of_the_slab": "Cu, by 0.11 Å", "adatom's_Bader_charge_e": -0.04, "adatom's_Hirshfeld_moment_muB": 2.24, "cell's_moment_muB": 2.43, "change_in_the_work_function_eV": -0.22, "atoms_around_the_adatom_A": "Ru 0.00 0.00 0.00; Cu 1.37 -1.37 -1.48; Cu -1.37 -1.37 -1.48; Cu 1.37 1.38 -1.48; Cu -1.37 1.37 -1.48; Cu 0.00 0.01 -3.07; Cu 0.00 -2.59 -3.15; Cu 2.60 0.01 -3.15; Cu -2.60 0.01 -3.15; Cu 0.00 2.60 -3.15"}, "saddle of the hop": {"energy_over_the_lowest_site_eV": 0.809, "place": "a bridge", "nearest_neighbours_A": "2 Cu at 2.34", "height_over_the_clean_slab's_outermost_atom_A": 1.68, "most_displaced_atom_of_the_slab": "Cu, by 0.24 Å", "adatom's_Bader_charge_e": 0.06, "adatom's_Hirshfeld_moment_muB": 2.58, "cell's_moment_muB": 2.59, "change_in_the_work_function_eV": -0.28, "adatom's_rough_share_of_the_motion_along_the_path": 0.93, "atoms_around_the_adatom_A": "Ru 0.00 0.00 0.00; Cu 0.00 -1.50 -1.80; Cu 0.00 1.50 -1.79; Cu 2.51 -1.28 -1.59; Cu -2.51 -1.28 -1.59; Cu 2.51 1.28 -1.59; Cu -2.51 1.28 -1.59; Cu 1.30 0.00 -3.33; Cu -1.30 0.00 -3.33"}, "saddle of the exchange": {"energy_over_the_lowest_site_eV": 0.481, "nearest_neighbours_A": "3 Cu at 2.37, 1 Cu at 2.55, 1 Cu at 2.61", "height_over_the_clean_slab's_outermost_atom_A": 0.92, "most_displaced_atom_of_the_slab": "Cu, by 1.34 Å, with its neighbours 2 Cu at 2.28, 1 Ru at 2.37, 1 Cu at 2.41, 1 Cu at 2.55 Å", "adatom's_Bader_charge_e": -0.05, "adatom's_Hirshfeld_moment_muB": 2.08, "cell's_moment_muB": 2.43, "change_in_the_work_function_eV": 0.0, "adatom's_rough_share_of_the_motion_along_the_path": 0.4, "atoms_around_the_adatom_A": "Ru 0.00 0.00 0.00; Cu -1.67 -1.67 -0.23; Cu 1.98 -0.96 -0.89; Cu -0.96 1.98 -0.89; Cu 0.43 0.43 -2.48; Cu 1.74 1.74 -0.86; Cu 0.40 -2.10 -2.44; Cu -2.10 0.40 -2.44; Cu -0.76 -3.65 -0.90; Cu -3.66 -0.76 -0.90; Cu -2.15 -2.15 -2.54; Cu 3.03 0.46 -2.58; Cu 0.46 3.03 -2.58; Cu 1.77 -3.48 -0.92; Cu -3.48 1.78 -0.92"}, "end of the exchange": {"nearest_neighbours_A": "1 Cu at 2.44, 1 Cu at 2.55, 2 Cu at 2.56, 3 Cu at 2.58, 2 Cu at 2.68", "height_over_the_clean_slab's_outermost_atom_A": 0.13, "most_displaced_atom_of_the_slab": "Cu, by 2.47 Å, with its neighbours 1 Cu at 2.37, 2 Cu at 2.41, 1 Ru at 2.44 Å", "place": "in the place of the atom that it pushed out", "adatom's_Bader_charge_e": -0.12, "adatom's_Hirshfeld_moment_muB": 1.43, "cell's_moment_muB": 1.7, "change_in_the_work_function_eV": -0.07, "atoms_around_the_adatom_A": "Ru 0.00 0.00 0.00; Cu -1.40 -1.40 1.42; Cu 1.27 1.27 -1.81; Cu 1.26 -1.34 -1.78; Cu -1.34 1.26 -1.78; Cu -1.34 -1.34 -1.75; Cu 2.58 -0.04 -0.12; Cu -0.04 2.58 -0.12; Cu -0.01 -2.68 -0.08; Cu -2.68 -0.01 -0.08; Cu -0.05 -0.05 -3.48; Cu 2.53 2.53 -0.13; Cu 2.55 -2.63 -0.12; Cu -2.63 2.55 -0.12; Cu -2.68 -2.68 -0.12"}}, "clean_surface": {"work_function_eV": {"r²SCAN+rVV10": 4.54, "PBEsol": 4.58, "RPBE": 4.27}, "top_layer's_d_band_centre_from_the_Fermi_level_eV": {"r²SCAN+rVV10": {"Cu": -2.43}}}, "free_atom": {"moment_muB": {"r²SCAN+rVV10": 4.0, "PBEsol": 4.0, "RPBE": 4.0}}, "notes_on_the_results": {"doubts": ["The search met a structure in which the atom has gone beneath the surface, or displaced or reacted with its atoms, and which is 0.65 eV lower in r²SCAN+rVV10. So any barriers are those of a metastable adatom. In r²SCAN+rVV10 that structure is the exchange's end."]}, "run_times": ["r²SCAN+rVV10 relaxation of a bulk metal in the DFT code (1 atoms): 8 s on 8 vCPUs (AMD EPYC).", "r²SCAN+rVV10 relaxation of a clean slab (80 atoms): 387 s on 16 vCPUs (AMD EPYC).", "search for sites and paths on the learned potential PET-MAD-S v1.6.0 (81 atoms): 211 s on 8 vCPUs (Intel Xeon).", "r²SCAN+rVV10 single points that steer the search in the DFT code, 3 runs (81 atoms): 248 to 310 s each on 16 vCPUs (AMD EPYC, Intel Xeon).", "search for sites and paths on the learned potential PET-OMat-S v1.0.0, corrected to the DFT points so far, 2 runs (81 atoms): 98 to 215 s each on 8 vCPUs (Intel Xeon).", "r²SCAN+rVV10 points that settle a minimum, and its search for lower states, in the DFT code, 2 runs (81 atoms): 379 to 410 s each on 16 vCPUs (AMD EPYC).", "r²SCAN+rVV10 points that settle a saddle, and its search for lower states, in the DFT code, 2 runs (81 atoms): 1,476 to 2,166 s each on 16 vCPUs (Intel Xeon).", "r²SCAN+rVV10 single point of a clean slab, with the search for lower states, in the DFT code (80 atoms): 411 s on 16 vCPUs (AMD EPYC).", "r²SCAN+rVV10 states of a free atom in the DFT code (1 atoms): 40 s on 8 vCPUs (AMD EPYC).", "r²SCAN+rVV10 single points for the adatom's vibrations in the DFT code, 2 runs (81 atoms): 1,414 to 1,773 s each on 16 vCPUs (Intel Xeon).", "PBEsol relaxation of a bulk metal in the DFT code (1 atoms): 7 s on 8 vCPUs (AMD EPYC).", "PBEsol relaxation of a clean slab, 2 runs (80 atoms): 22 to 308 s each on 16 vCPUs (AMD EPYC).", "PBEsol single point of a clean slab, with the search for lower states, in the DFT code (80 atoms): 300 s on 16 vCPUs (AMD EPYC).", "PBEsol states of a free atom in the DFT code (1 atoms): 14 s on 8 vCPUs (AMD EPYC).", "PBEsol points that settle a minimum, and its search for lower states, in the DFT code (81 atoms): 281 s on 16 vCPUs (AMD EPYC).", "PBEsol points that settle a saddle, and its search for lower states, in the DFT code, 2 runs (81 atoms): 514 to 818 s each on 16 vCPUs (AMD EPYC 9755, Intel Xeon).", "RPBE relaxation of a bulk metal in the DFT code (1 atoms): 6 s on 8 vCPUs (AMD EPYC).", "RPBE relaxation of a clean slab, 2 runs (80 atoms): 18 to 238 s each on 16 vCPUs (AMD EPYC).", "RPBE single point of a clean slab, with the search for lower states, in the DFT code (80 atoms): 323 s on 16 vCPUs (AMD EPYC).", "RPBE states of a free atom in the DFT code (1 atoms): 16 s on 8 vCPUs (AMD EPYC).", "RPBE points that settle a minimum, and its search for lower states, in the DFT code (81 atoms): 309 s on 16 vCPUs (AMD EPYC).", "RPBE points that settle a saddle, and its search for lower states, in the DFT code, 2 runs (81 atoms): 462 to 1,066 s each on 16 vCPUs (AMD EPYC, Intel Xeon)."]}